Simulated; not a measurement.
{"formula": "Cu2ZnSiSe2S2", "space_group": "C2", "property": "self-trapping of a carrier as a small polaron", "of": {"carrier": "hole"}, "method": {"name": "r²SCAN supercell at one k-point, searched from several distortions in PBEsol, with the carrier's self-interaction avoided by taking its energy from an orbital of the distorted, neutral cell and its forces from a run with a twentieth of it", "program": "VASP 6.6.1, with our DFT code for the permittivities", "known_error": "In 34 cases in oxides and halides, of which only three were free holes, it agreed with measurement on whether a carrier traps itself."}, "notes": ["A starting distortion around a single atom was calculated for Cu, Se and S, and for no other element.", "Only a few of the crystal's bonds and sites were distorted, so a trap elsewhere isn't ruled out.", "The remaining notes are on the crystal's structure and ground state.", "r²SCAN puts Cu's and Ag's filled d levels too high, so such a compound's gap is typically 0.6 to 1.1 eV too narrow, and can close."], "values": {"trapping_energy_eV": 0.0}, "structure": {"cell": {"a": 12.006, "b": 5.363, "c": 5.373, "beta": 116.04}, "sites": [["Cu", "4c", 0.2502, 0, 0.2811], ["Zn", "2a", 0, 0.4911, 0], ["Si", "2b", 0, 0.0148, 0.5], ["Se", "4c", 0.1277, 0.7682, 0.8631], ["S", "4c", 0.1204, 0.2381, 0.3859]], "relaxed_in": "r²SCAN", "starting_structure": "a calculated one from the Open Quantum Materials Database"}, "ground_state": {"method": "r²SCAN", "program": "our DFT code", "energy_above_hull_meV_per_atom": 10, "magnetic_order": "none"}, "notes_on_the_results": {"notes": ["The supercell has 48 atoms, and its images lie 10.1 Å apart. In that cell, at one mean-value k-point, away from Γ, VASP relaxed seven starting distortions with PBEsol, in which none bound the hole, and then the likeliest of them with r²SCAN. In r²SCAN, at that k-point, the undistorted cell's highest filled orbital is 66% on Cu, 17% on Se and 14% on S, counting only what lies within spheres about the atoms.", "No self-trapped hole was found. From the likeliest starting structure it spread too far to count as localised in both functionals, even when the forces that it exerts on the atoms were artificially increased. So the trapping energy is given as 0. A large polaron, wider than the cell, isn't ruled out."]}, "run_times": {"this_property": ["Our DFT code, r²SCAN single point (8 atoms, 60 k-points): 18 s on 4 vCPUs (AMD EPYC 7R13).", "Our DFT code, r²SCAN DFPT Γ-point phonons, permittivity and Born charges with their ground state (8 atoms, 128 k-points, further k-points of its own for the field's response): 6 s on one H100 GPU."]}}